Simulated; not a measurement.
{"reaction": "[GaH2(OEt)]2 → 2 GaH2(OEt)", "what": "Splitting the dimer of ethoxodihydridogallium, in the gas", "ligands": {"OEt": "ethoxo"}, "about": "Each species is calculated as one uncharged molecule in vacuum, in its lowest form found, whatever its form in a real solid, liquid or vapour. Molecules are chosen to fill series, and some have never been made.", "series": ["Splitting the dimer of MH2(OEt), in the gas", "Splitting the dimer of Ga(OEt)Z2, in the gas", "Splitting the dimer of GaH2Z, in the gas"], "method": {"program": "The DFT code, in Gaussian basis sets, with all electrons and scalar relativity (X2C).", "structures": "Shapes, conformers and spins were searched with the learned potential OrbMol-v2. The lowest few of each spin were then relaxed in PBE0-D3(BJ), which also gave the harmonic vibrations. That used x2c-TZVPPall on C and H, and the energies' basis on other atoms.", "energies": "Single points on those structures, each with a search for lower electronic states, in x2c-TZVPPall (quadruple zeta from K on) with added diffuse functions, and with no counterpoise correction. Open shells are unrestricted, and so is a singlet where that lowers it. Each species has the spin that is lowest in ωB97M-V, which is the main method. ωB97M(2) is a double hybrid.", "CCSD(T)": "On restricted Hartree–Fock orbitals, in x2c-TZVPPall, plus MP2's change on going to x2c-QZVPPall with added diffuse functions. Hf to Hg instead have cc-pwCVTZ-PP and cc-pwCVQZ-PP, with core potentials. The valence is correlated, with any shells just under it, and the rest is frozen. It isn't extrapolated to a complete basis.", "thermal_terms": "An ideal gas at 1 bar, of rigid rotors with PBE0-D3(BJ)'s unscaled harmonic vibrations. The entropy of modes under about 100 cm⁻¹ is damped by Grimme's formula. Only one conformer counts, so entropies and free energies of floppy molecules are rough. All the methods share these terms, and the spin–orbit shift.", "charges_and_bond_orders": "Intrinsic charges and spin populations come from the DFT code's own form of intrinsic atomic orbitals, and bond orders are Wiberg–Mayer indices in similar orbitals.", "spin_orbit_coupling": "Only degenerate radicals' first-order lowering is counted, from their PBE0 orbitals, or for a free atom from the DFT code's built-in PBE atom."}, "check_against_measurements": "This reaction counts as unchecked, as the check had too few cases like it. On 20 measured enthalpies of splitting dimers (halides of Li, Na, K, Al, Ga, In, Sn and Fe, and Al2Me6), ωB97M-V is off by a mean of 5 kJ/mol (3.1%), and passes the marks that were set beforehand.", "check_of_the_search": "Of 139 random reactions that were searched again, with 2.5 times the effort and other random starts, 0 of 263 species and 2 of 32 saddles came out over 4 kJ/mol lower. The largest fall in a barrier was 41 kJ/mol (13%). The reaction enthalpies moved by a mean of 0.1 kJ/mol (0.04%). That leaves out 1 whose repeat hadn't ended.", "products_less_reactants": {"enthalpy_at_298_K_kJ_per_mol": {"ωB97M-V": 191.9, "PBE0-D3(BJ)": 186.4, "r²SCAN-D4": 193.3, "ωB97M(2)": 193.5, "CCSD(T)": 198.0}, "agreement": "The 5 values agree on its sign. They span 12 kJ/mol, or 6% of ωB97M-V's.", "its_parts_kJ_per_mol": {"ωB97M-V electronic energy": 199.8, "spin–orbit shift": 0.0, "PBE0-D3(BJ) zero-point energy": -9.3, "heating to 298 K": 1.4}, "PBE0-D3(BJ)_entropy_at_298_K_J_per_mol_K": 206, "ωB97M-V_Gibbs_energy_at_1_bar_kJ_per_mol": {"298 K": 131, "500 K": 88, "700 K": 46}, "D3(BJ)_dispersion's_part_of_PBE0's_value_kJ_per_mol": 16.3}, "ceilings_on_the_rate": {"method": "A rough ceiling, as no path was searched: the equilibrium constant, times the rate at which the two products would rejoin if every collision of hard spheres 5 Å across did so, and at most kT/h. A barrier to rejoining, a change of spin or the need to line up makes the real rate lower, perhaps by powers of ten. It's the forward rate alone, in the high-pressure limit, so a small molecule at a reactor's pressure can be far slower, and a surface far faster. The rates aren't checked against measurements, and an error of 10 kJ/mol changes one 8-fold at 300 °C. The methods share their entropies, whose error can be tenfold too, and isn't in the spread.", "200 °C": {"log10_of_the_rate_per_s": {"ωB97M-V": -0.9, "PBE0-D3(BJ)": -0.3, "r²SCAN-D4": -1.1, "ωB97M(2)": -1.1, "CCSD(T)": -1.6}, "spread_across_methods_in_powers_of_ten": 1.3, "in_ωB97M-V": {"set_by": "the products' parting", "ΔH_kJ_per_mol": 190, "log10_of_the_prefactor_of_exp(−ΔH/RT)_per_s": 20.0}}, "300 °C": {"log10_of_the_rate_per_s": {"ωB97M-V": 2.7, "PBE0-D3(BJ)": 3.2, "r²SCAN-D4": 2.6, "ωB97M(2)": 2.6, "CCSD(T)": 2.2}, "spread_across_methods_in_powers_of_ten": 1.1, "in_ωB97M-V": {"set_by": "the products' parting", "ΔH_kJ_per_mol": 188, "log10_of_the_prefactor_of_exp(−ΔH/RT)_per_s": 19.9}}, "400 °C": {"log10_of_the_rate_per_s": {"ωB97M-V": 5.3, "PBE0-D3(BJ)": 5.7, "r²SCAN-D4": 5.2, "ωB97M(2)": 5.2, "CCSD(T)": 4.8}, "spread_across_methods_in_powers_of_ten": 0.9, "in_ωB97M-V": {"set_by": "the products' parting", "ΔH_kJ_per_mol": 187, "log10_of_the_prefactor_of_exp(−ΔH/RT)_per_s": 19.8}}}, "species": [{"species": "[GaH2(OEt)]2", "name": "ethoxodihydridogallium dimer", "formula": "C4H14Ga2O2", "spin": "singlet", "starts_relaxed": {"by the learned potential": 64, "by DFT, until clearly higher": 3}, "in_PBE0-D3(BJ)": {"bonds_to_the_centre": [{"ligand": "H", "count": 4, "distances_Å": {"Ga–H": 1.551}, "bond_order": 0.92, "relaxed_force_constant_N_per_m": 228, "ligand's_intrinsic_charge_e": -0.17}, {"ligand": "OEt", "count": 2, "binds": "bridging", "distances_Å": {"Ga–O": [1.948, 1.949]}, "sum_of_those_bonds'_orders": 0.99, "ligand's_intrinsic_charge_e": -0.35}], "angles_degrees": {"H–Ga–H": [129], "H–Ga–O": [107, 108, 110, 112], "O–Ga–O": [82]}, "distance_between_the_centres_Å": 2.939, "bond_order_between_the_centres": 0.03, "centre's_charge_e": {"intrinsic": 0.68, "Bader": 1.46}, "dipole_moment_D": 0.05, "highest_filled_level_eV": -7.61, "orbital_gap_eV": 7.25, "zero_point_energy_kJ_per_mol": 448.5, "entropy_at_298_K_J_per_mol_K": 468, "strongest_harmonic_infrared_bands_[cm⁻¹,km/mol]": [[582, 236], [695, 394], [1099, 302], [1989, 282], [1998, 320]], "atoms_Å": "Ga 0.000 0.000 0.000; H 1.256 0.897 -0.158; H -0.649 -0.945 -1.042; C 2.218 -2.028 1.682; C 1.383 -0.990 2.389; O 0.121 -0.843 1.753; H 2.419 -1.730 0.650; H 1.706 -2.991 1.669; H 3.179 -2.151 2.186; H 1.905 -0.025 2.407; H 1.211 -1.286 3.428; Ga -1.330 0.127 2.618; H -2.582 -0.780 2.750; H -0.700 1.062 3.679; C -3.511 2.204 0.975; C -2.695 1.170 0.240; O -1.436 0.987 0.872; H -3.715 1.883 2.000; H -2.984 3.158 1.011; H -4.471 2.354 0.477; H -3.232 0.215 0.198; H -2.518 1.491 -0.791"}}, {"species": "GaH2(OEt)", "name": "ethoxodihydridogallium", "formula": "C2H7GaO", "spin": "singlet", "starts_relaxed": {"by the learned potential": 32, "by DFT, until clearly higher": 2}, "in_PBE0-D3(BJ)": {"bonds_to_the_centre": [{"ligand": "H", "count": 1, "distances_Å": {"Ga–H": 1.55}, "bond_order": 0.91, "relaxed_force_constant_N_per_m": 230, "ligand's_intrinsic_charge_e": -0.17}, {"ligand": "H", "count": 1, "distances_Å": {"Ga–H": 1.539}, "bond_order": 0.94, "relaxed_force_constant_N_per_m": 242, "ligand's_intrinsic_charge_e": -0.15}, {"ligand": "OEt", "count": 1, "distances_Å": {"Ga–O": 1.776}, "bond_order": 0.9, "relaxed_force_constant_N_per_m": 369, "ligand's_intrinsic_charge_e": -0.42}], "angles_degrees": {"H–Ga–H": [130], "H–Ga–O": [114, 116]}, "centre's_charge_e": {"intrinsic": 0.74, "Bader": 1.38}, "dipole_moment_D": 1.1, "highest_filled_level_eV": -7.87, "orbital_gap_eV": 6.62, "zero_point_energy_kJ_per_mol": 219.6, "entropy_at_298_K_J_per_mol_K": 337, "strongest_harmonic_infrared_bands_[cm⁻¹,km/mol]": [[620, 94], [723, 120], [1145, 154], [1994, 117], [2042, 142]], "atoms_Å": "Ga 0.000 0.000 0.000; H -1.206 -0.663 0.714; H 0.627 -0.285 -1.376; C 1.240 0.981 3.239; C 0.402 1.685 2.194; O 0.790 1.318 0.891; H 0.974 1.319 4.243; H 2.300 1.180 3.075; H 1.085 -0.100 3.193; H -0.661 1.471 2.370; H 0.527 2.769 2.284"}}], "notes_on_the_results": {"remarks": ["The dimer is bridged by 2 OEt."]}, "run_times": ["search over shapes, conformers and spins, with the learned potential OrbMol-v2, 2 runs (11 to 22 atoms): 56 to 200 s each on 4 vCPUs (Intel Xeon).", "PBE0-D3(BJ) relaxations and vibrations, in the DFT code (22 atoms): 487 s on 8 vCPUs (AMD EPYC).", "single points in four functionals, with PBE0's charges and bond orders, in the DFT code (22 atoms): 208 s on 8 vCPUs (AMD EPYC).", "PBE0-D3(BJ) relaxations and vibrations, in the DFT code (11 atoms): 125 s on 4 vCPUs (AMD EPYC).", "single points in four functionals, with PBE0's charges and bond orders, in the DFT code (11 atoms): 63 s on 4 vCPUs (AMD EPYC).", "CCSD(T) in a triple-zeta basis, and MP2 in a quadruple-zeta one, in the DFT code (22 atoms): 22 s on one H200.", "CCSD(T) in a triple-zeta basis, and MP2 in a quadruple-zeta one, in the DFT code (11 atoms): 30 s on 16 vCPUs (AMD EPYC)."]}